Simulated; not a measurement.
{"formula": "YMg3Cu3", "space_group": "P6_3/m", "property": "plasma frequency and Fermi velocity", "method": {"name": "r²SCAN", "program": "The DFT code and BoltzTraP2 26.3.1", "known_error": "In our tests on 28 metals, its plasma frequencies missed the measured ones by 13% in the median and were mostly too high, most of all in the magnets Fe and FeSn, at 1.7 and 2.6 times the measured."}, "notes": ["BoltzTraP2 interpolated the bands from 4920 irreducible k-points. The sums over the Fermi surface are at 300 K, without spin–orbit coupling. The plasma frequency is Drude's, unscreened. All electrons are taken to have one mean free path λ, which isn't calculated. Correlations that make electrons heavier are left out."], "structure": {"cell": {"a": 8.203, "c": 4.436}, "sites": [["Y", "2c", "1/3", "2/3", 0.25], ["Mg", "6h", 0.262, 0.0321, 0.25], ["Cu", "6h", 0.4613, 0.4053, 0.25]], "relaxed_in": "r²SCAN", "starting_structure": "a calculated one from the Alexandria database"}, "values": {"plasma_frequency_eV": 4.25, "rms_fermi_velocity_1e5_m_per_s": 5.34, "resistivity_times_mean_free_path_1e-16_ohm_m2": 15.6, "lowest_plasma_frequency_eV": 3.76, "highest_plasma_frequency_eV": 5.07, "resistivity_times_mean_free_path_along_best_axis_1e-16_ohm_m2": 11.2, "resistivity_times_mean_free_path_along_worst_axis_1e-16_ohm_m2": 19.5}, "ground_state": {"method": "r²SCAN", "program": "dft", "energy_above_hull_meV_per_atom": 59, "magnetic_order": "none"}, "notes_on_the_results": {"notes": ["The plasma frequency is 3.76 eV in the ab plane and 5.07 along c, with a root mean square of 4.25. On their own k-mesh, these sums have 0.45 states per eV and atom at the Fermi level.", "The resistivity times λ is 19.5 × 10⁻¹⁶ Ω m² in the ab plane and 11.2 along c, with a harmonic mean of 15.6."]}, "run_times": {"this_property": ["r²SCAN single point with band energies, 17 runs (14 atoms, 225 k-points): from 10 s (bands at 48 k-points) to 89 s (bands at 861 k-points) on 16 vCPUs, summing to 12 min.", "BoltzTraP2, band interpolation and Boltzmann transport, 5 runs (14 atoms, 8 bands): from 6 s (48 irreducible k-points) to 32 s (1,722 irreducible k-points) on 4 vCPUs (AMD EPYC), summing to 66 s.", "BoltzTraP2, band interpolation and Boltzmann transport (14 atoms, 8 bands, 4,920 irreducible k-points): 89 s on 32 vCPUs (Intel Xeon).", "Together these used 4.0 vCPU-hours."]}}